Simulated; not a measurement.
{"formula": "C10H16Cl5Cu3N4Se2", "space_group": "C2/c", "property": "effective masses", "method": {"name": "r²SCAN+rVV10 without spin–orbit coupling or phonons, as the bare bands' conductivity masses, averaged over each edge's carriers at 300 K", "program": "The DFT code and BoltzTraP2 26.3.1"}, "notes": ["A carrier's mass is the harmonic mean over directions.", "The distance to the next band is the least at one k-point, among the states within 0.1 eV of the edge.", "Values are capped at 50 mₑ. A heavier mass is only rough, and the interpolation's noise can make it far too light.", "Coordinates of k are in the reciprocal axes of the conventional cell.", "The remaining notes are on the crystal's structure and ground state.", "r²SCAN binds monovalent Cu in halides too weakly against divalent Cu and the metal, by 0.3 to 0.5 eV for each Cu atom in our tests against measurement. So it makes the real CuCl, CuBr and CuI unstable, and halides with less Cu too stable.", "r²SCAN+rVV10 puts Cu's and Ag's filled d levels too high, so such a compound's gap is typically 0.6 to 1.1 eV too narrow, and can close."], "caution": "Some of these results are doubtful; see the notes after them.", "values": {"electron_mass_mₑ": 0.89, "electron_masses_by_direction_mₑ": {"at 14° from the normal to the bc plane": 0.3, "at 14° from c": 28, "along b": "over 50"}, "electron_density_of_states_mass_mₑ": 5.1, "effective_density_of_conduction_states_at_300_K_per_cm3": 2.9e+20, "conduction_bottom_at": "zone-boundary point k = (0, 1, 0)", "distance_to_the_next_conduction_band_eV": 0.13, "hole_mass_mₑ": 2.7, "hole_masses_by_direction_mₑ": {"at 16° from [101]": 1.3, "at 8° from [10−1]": 3.2, "along b": "over 50"}, "hole_density_of_states_mass_mₑ": 6.4, "effective_density_of_valence_states_at_300_K_per_cm3": 4e+20, "valence_top_at": "zone-boundary point k = (0.5, 0.5, 0)", "distance_to_the_next_valence_band_eV": 0.0}, "structure": {"cell": {"a": 12.184, "b": 12.176, "c": 13.733, "beta": 108.87}, "sites": [["N", "8f", 0.1527, 0.2237, 0.3014], ["N", "8f", 0.1771, 0.1284, 0.1765], ["H", "8f", 0.0352, 0.2935, 0.3667], ["H", "8f", 0.1222, 0.1839, 0.4378], ["H", "8f", 0.1384, 0.0662, 0.0289], ["H", "8f", 0.1344, 0.0315, 0.6242], ["H", "8f", 0.1827, 0.3169, 0.4349], ["H", "8f", 0.1953, 0.3818, 0.2548], ["H", "8f", 0.2282, 0.2603, 0.0969], ["H", "8f", 0.2294, 0.4819, 0.8822], ["Cu", "4e", 0, 0.7483, 0.25], ["Cu", "8f", 0.0009, 0.4316, 0.9081], ["C", "8f", 0.1212, 0.2561, 0.3909], ["C", "8f", 0.1464, 0.1212, 0.2622], ["C", "8f", 0.1805, 0.0389, 0.1076], ["C", "8f", 0.1881, 0.295, 0.2402], ["C", "8f", 0.2036, 0.2352, 0.162], ["Se", "8f", 0.0994, 0.0067, 0.8141], ["Cl", "4e", 0, 0.502, 0.25], ["Cl", "8f", 0.0062, 0.239, 0.9067], ["Cl", "8f", 0.152, 0.4988, 0.5462]], "relaxed_in": "r²SCAN+rVV10", "starting_structure": "a measured one from the Crystallography Open Database"}, "ground_state": {"method": "r²SCAN+rVV10", "program": "dft", "energy_above_hull_meV_per_atom": 262, "magnetic_order": "none"}, "notes_on_the_results": {"notes": ["Electrons, whose edge lies at the zone-boundary point k = (0, 1, 0): 0.30 mₑ at 14° from the normal to the bc plane, 28.2 at 14° from c and 77 along b, with a harmonic mean of 0.89. Their density-of-states mass, with all bands and valleys, is 5.07 mₑ. At the edge's own wavevector, the next band lies 0.35 eV higher. Among the states within 0.1 eV of the edge, that vertical distance falls to about 0.13 eV.", "Holes, whose edge lies at the zone-boundary point k = (0.5, 0.5, 0): 1.27 mₑ at 16° from [101], 3.22 at 8° from [10−1] and 1400 along b, with a harmonic mean of 2.73. Their density-of-states mass, with all bands and valleys, is 6.35 mₑ. At the edge's own wavevector, the next band lies 0.05 eV lower. Among the states within 0.1 eV of the edge, that vertical distance falls to zero.", "The gap of these bands, 0.73 eV, is well under HSE06's with spin–orbit coupling, 1.65, so their edges may be other states than the real ones, or have other shapes.", "A check of the slopes at some points suggests that the interpolation makes the electrons about 9% too light."], "on_the_method": {"known_error": "These bands' gap is far from HSE06's, which our tests don't cover, and a light band's mass can then be off by a factor of two or more."}}, "run_times": {"this_property": ["r²SCAN+rVV10 single point with band energies, 7 runs (80 atoms, 30 k-points): from 20 s (bands at 2 k-points) to 4.7 min (bands at 320 k-points) on 16 vCPUs, summing to 13 min.", "BoltzTraP2, band interpolation and Boltzmann transport (80 atoms, 11 bands, 665 irreducible k-points): 12 s on 4 vCPUs (AMD EPYC).", "Together these used 3.6 vCPU-hours."]}}